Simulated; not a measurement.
{"formula": "Fe2V3O8", "space_group": "Cmc2_1", "property": "relaxed structure and formation energy", "method": {"name": "r²SCAN+U (U = 2.5 eV on Fe and 1 eV on V)", "program": "dft", "known_error": "On oxides and halides with a U in our tests, it missed measured formation enthalpies by 0.03 eV per atom and volumes by 1% on average. Its competing phases and elements may have used any of our builds. Put on one zero, their energies agreed within 0.13 meV per atom in nine of ten, but about one magnetic run in fifty ended in another state."}, "notes": ["DFT took every step of the relaxation. No distortion of lower symmetry was looked for, except any that an order of spins or orbitals brings, so the crystal may be unstable against one.", "The hull is built from a list of measured and predicted phases of these elements, in the same method. Most of those were relaxed by a learned potential and then loosely by DFT, which in a few left the potential's cell as it was.", "The energies of the metals with a U, and of O₂, F₂ and Cl₂, each have a shift that is fitted to measured formation enthalpies.", "A label such as Fe1 counts that element's sites, in the structure's order.", "The formation energy is relative to Fe's fitted energy, V's fitted energy and O₂'s fitted energy.", "In our tests on oxides, the gap in r²SCAN with a U missed measured ones by 0.5 eV on average, and was about as often too wide as too narrow.", "r²SCAN+U can choose the wrong magnetic order, or give one to a crystal that really has none.", "With a U, an order of the d orbitals can distort a crystal far more than it really does."], "caution": "Some of these results are doubtful; see the notes after them.", "values": {"formation_energy_eV_per_atom": -2.185, "energy_above_hull_meV_per_atom": 20, "band_gap_eV": 0.73, "gap_is_direct": true, "least_direct_gap_eV": 0.73, "density_g_per_cm3": 4.74, "volume_Å3_per_atom": 10.57, "magnetic_order": "antiferromagnetic", "kind_of_order_is_decided_in_this_method": true, "net_moment_μB_per_formula_unit": 0.0, "dimensions_of_bonding": 3, "is_polar": true, "nearest_neighbours_Å": {"V–O": 1.78, "Fe–O": 1.9}, "neighbours": {"Fe1": "6 O at 1.96 to 2.12 Å [FeO₆ octahedron, angles 78 to 98°]", "Fe2": "4 O (3 at 1.90 and 1 at 1.92 Å) [FeO₄ tetrahedron, angles 104 to 119°]", "V1": "6 O (1 at 1.78, 2 at 1.96 and 3 at 2.04 Å) [VO₆ octahedron, uneven bonds, angles 82 to 99°]", "V2": "6 O at 1.87 to 2.07 Å [VO₆ octahedron, uneven bonds, angles 80 to 101°]", "O1 and O5": "2 Fe at 1.90 to 2.12 Å and 2 V at 2.04 to 2.07 Å", "O2": "1 Fe at 1.92 Å and 3 V (1 at 2.04 and 2 at 2.05 Å)", "O3 and O6": "2 V at 1.87 to 1.96 Å and 1 Fe at 1.96 to 1.97 Å", "O4": "3 V (1 at 1.78 and 2 at 2.02 Å)"}, "shortest_distances_of_other_pairs_Å": {"V–V": 2.74, "Fe–V": 3.15, "Fe–Fe": 3.51}, "lowest_mixture_of_other_formulas": [{"formula": "V3O5", "space_group": "P-1", "share_of_atoms": 0.615, "formation_energy_eV_per_atom": -2.519, "structure_is_from": "the Materials Project"}, {"formula": "Fe2O3", "space_group": "R-3c", "share_of_atoms": 0.385, "formation_energy_eV_per_atom": -1.703, "structure_is_from": "the Materials Project"}], "energy_above_that_mixture_meV_per_atom": 20}, "structure": {"cell": {"a": 5.958, "b": 9.959, "c": 9.265}, "sites": [["Fe", "4a", 0, 0.1669, 0], ["Fe", "4a", 0, 0.172, 0.3951], ["V", "4a", 0, 0.3468, 0.7209], ["V", "8b", 0.2454, 0.4212, 0.2095], ["O", "4a", 0, 0.0125, 0.8426], ["O", "4a", 0, 0.1741, 0.6021], ["O", "4a", 0, 0.3302, 0.1176], ["O", "4a", 0, 0.494, 0.8291], ["O", "8b", 0.224, 0.2438, 0.8444], ["O", "8b", 0.2498, 0.0827, 0.1063]], "relaxed_in": "r²SCAN+U (U = 2.5 eV on Fe and 1 eV on V)", "before_relaxation": {"source": "a calculated one from the Materials Project", "space_group": "P6_3mc", "cell": {"a": 5.936, "c": 9.478}, "sites": [["Fe", "2b", "1/3", "2/3", 0], ["Fe", "2b", "1/3", "2/3", 0.398], ["V", "6c", 0.1598, 0.8402, 0.6858], ["O", "2a", 0, 0, 0.0733], ["O", "2b", "1/3", "2/3", 0.7968], ["O", "6c", 0.1661, 0.8339, 0.2959], ["O", "6c", 0.4867, 0.5133, 0.5553]]}}, "notes_on_the_results": {"notes": ["The crystal's relaxation began in space group P6_3mc with 26 atoms in the primitive cell, and didn't keep that symmetry.", "Through its 6 O, Fe1 shares edges with 3 V, and corners with 3 Fe (Fe–O–Fe 122 to 123°) and 6 V. Through its 4 O, Fe2 shares corners with 3 Fe (Fe–O–Fe 122 to 123°) and 9 V. Through its 6 O, each V shares edges with 1 Fe and 4 V, and corners with 5 Fe.", "Started from a learned potential's guess instead, DFT ends with 2 of the 26 atoms over 0.15 Å from the places that are given, by up to 0.15 Å for O, in a cell that is strained by up to 3%. That is 295 meV higher for all 26 atoms together, or 11 meV per atom.", "No other structure of this formula was found to lie lower.", "Occupations of the d shells' natural orbitals, out of 1 for each spin, with U = 2.5 eV on Fe and 1 eV on V: Fe2, majority 1.00 × 2, 0.99 × 3 and minority 0.23, 0.22, 0.20, 0.11, 0.10; Fe1, majority 1.00 × 3, 0.99 × 2 and minority 0.26 × 2, 0.12, 0.09, 0.07; V2, majority 0.96, 0.83, 0.29, 0.24, 0.18 and minority 0.25, 0.22, 0.13, 0.09, 0.08; V1, majority 0.96, 0.38, 0.36, 0.32, 0.25 and minority 0.30, 0.26, 0.15 × 2, 0.11.", "The electrons with a U may settle in several states, and this is the lowest that a search found in this cell. The orbitals with a U have less symmetry than the starting structure, and the atoms were free to follow.", "The band gap is direct, at the zone-boundary point k = (0, 1, 0.5). The valence bands are as high at the zone-boundary point k = (0, 1, 0), to within 0.01 eV. Here k is in the reciprocal axes of the conventional cell."]}, "run_times": {"relaxation_and_ground_state": ["The learned potential PET-OMat, first guess at the structure, which DFT may not use (26 atoms): 12 s on 4 vCPUs (AMD EPYC).", "r²SCAN+U single point, 7 runs (26 atoms, 48 k-points, spin-polarised): 73 s to 7.8 min each on 4 vCPUs (AMD EPYC), summing to 22 min.", "r²SCAN+U single point (26 atoms, 48 k-points, spin-polarised): 2.4 min on 16 vCPUs (AMD EPYC).", "r²SCAN+U search for the lowest filling of the orbitals, 6 runs (26 atoms, spin-polarised, light settings): from 50 s (16 k-points) to 25 min (18 k-points) on 4 vCPUs (AMD EPYC), summing to 83 min.", "r²SCAN+U relaxation, 20 runs (spin-polarised): from 36 s (26 atoms, 144 k-points, 2 steps) to 2.2 min (26 atoms, 60 k-points, 11 steps) on 16 vCPUs (AMD EPYC), summing to 24 min.", "r²SCAN+U single point, 28 runs (26 atoms): from 20 s (16 k-points, spin-polarised, light settings) to 70 s (60 k-points, spin-polarised, light settings) on 4 vCPUs (AMD EPYC), summing to 24 min.", "r²SCAN+U single point, 175 runs (spin-polarised): from 16 s (26 atoms, 60 k-points, light settings) to 2.8 min (52 atoms, 48 k-points, light settings) on 16 vCPUs, summing to 1.7 h.", "r²SCAN+U single point with band energies, 2 runs (26 atoms, 144 k-points, spin-polarised): 47 s (bands at 26 k-points) and 1.7 min (bands at 165 k-points) on 16 vCPUs (AMD EPYC).", "Together these used 43 vCPU-hours."]}}